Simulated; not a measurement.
{"formula": "WO3", "space_group": "Pm-3m", "property": "Bader charges", "method": {"name": "r²SCAN, with Bader's analysis of the density", "program": "our DFT code", "known_error": "In our tests on over 100 crystals, our DFT code's and VASP's mean charges of an element differed by 0.01 e in the median, and by about 0.3 e at most, in perchlorates, where our DFT code's match a calculation with all the electrons."}, "notes": ["A Bader charge is not an oxidation state: in a salt it's usually smaller, and in an alloy it also counts how the atoms share the space.", "Our own script averages the atoms' charges, and gives any maximum of the density on a bond between two like atoms of a non-metal or metalloid to those atoms.", "The values leave out spin–orbit coupling.", "The remaining notes are on the crystal's structure and ground state.", "With spin–orbit coupling a gap in r²SCAN is usually too narrow, so it needn't be nearer the real one than the gap without."], "caution": "The crystal's structure or ground state is in some doubt; see the notes after the results.", "structure": {"cell": {"a": 3.796}, "sites": [["W", "1a", 0, 0, 0], ["O", "3d", 0.5, 0, 0]], "relaxed_in": "r²SCAN", "starting_structure": "a calculated one from the Materials Project"}, "values": {"mean_charges_e": {"W": 3.26, "O": -1.09}, "mean_basin_volumes_Å3": {"W": 8.6, "O": 14.7}}, "ground_state": {"method": "r²SCAN", "program": "our DFT code", "energy_above_hull_meV_per_atom": 45, "magnetic_order": "none"}, "notes_on_the_results": {"notes": ["The basins leave out 4% of the cell, where the density is under 0.001 electrons per bohr³.", "The remaining notes are on the crystal's structure and ground state.", "The crystal lies 45 meV per atom above another structure of this formula, a measured one (COD 2106293) in space group P-1.", "At its size, the gap in r²SCAN is typically 20 to 40% too narrow, by our tests, and can be under half the real one."]}, "run_times": {"this_property": ["Our DFT code, r²SCAN single point with Bader charges (4 atoms, 686 k-points): 3 s on 4 vCPUs (AMD EPYC)."]}}